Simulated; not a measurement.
{"formula": "ZnInSnCl5", "space_group": "C2/c", "property": "band gap", "method": {"name": "HSE06, without phonons or spin–orbit coupling, but for the values that name the coupling", "program": "dft", "known_error": "In our tests on 31 oxides and halides of Zn, Cd, Ga, In, Ge, Sn or Sb, HSE06's gap was nearly always narrower than the measured one, by 0.55 eV on average."}, "notes": ["HSE06's band edges were sought on its k-mesh, at points where the ground state's bands lie at or near their edges, and where its own levels pointed to a narrower gap. So a place that symmetry doesn't fix is usually taken from those bands, and is only rough.", "The change that spin–orbit coupling makes to the gap is from HSE06 made self-consistent with it.", "Coordinates of k are in the reciprocal axes of the conventional cell."], "structure": {"cell": {"a": 8.878, "b": 12.123, "c": 9.565, "beta": 114.18}, "sites": [["Zn", "4e", 0, 0.3166, 0.25], ["In", "4e", 0, 0.6495, 0.25], ["Sn", "4a", 0, 0, 0], ["Cl", "4e", 0, 0.8918, 0.25], ["Cl", "8f", 0.1284, 0.2115, 0.1351], ["Cl", "8f", 0.1749, 0.4215, 0.4473]], "relaxed_in": "r²SCAN+rVV10", "starting_structure": "a calculated one from the Alexandria database"}, "values": {"band_gap_eV": 3.77, "gap_type": "indirect", "valence_top_at": "near k = (0.18, 0.94, 0.1)", "conduction_bottom_at": "near k = (0.22, 0, −0.09)", "least_direct_gap_eV": 3.91, "least_direct_gap_at": "zone-boundary point k = (0.5, 0.5, 0)", "band_gap_with_spin_orbit_eV": 3.71, "least_direct_gap_with_spin_orbit_eV": 3.86}, "ground_state": {"method": "r²SCAN+rVV10", "program": "dft", "energy_above_hull_meV_per_atom": 75, "band_gap_eV": 3.18, "band_gap_with_spin_orbit_eV": 3.13, "magnetic_order": "none"}, "run_times": {"this_property": ["HSE06 single point with band energies, 2 runs (16 atoms): 19 s (12 k-points, bands at 2 k-points) and 41 s (18 k-points, bands at 7 k-points) on 16 vCPUs (Intel Xeon).", "HSE06+SOC single point with band energies (16 atoms, 12 k-points, bands at 2 k-points): 2.2 min on 32 vCPUs (Intel Xeon).", "Together these used 87 vCPU-minutes."]}}